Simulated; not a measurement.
{"title": "On α-AlF₃(01-12) at its fivefold site, one Al atom takes 1 OH in exchange for the surface's halide", "sort": "ligand exchange", "process": "A model of a step in thermal atomic layer etching. Materials and reagents are varied systematically, so this pair needn't be a known or workable etch.", "surface": "α-AlF₃(01-12) at its fivefold site. The reacting atom is one of the top Al atoms, chosen for its low coordination. It starts with 5 F as neighbours, of which no F is terminal.", "notation": "Each energy is that of its equation's right side less the left, so it's negative where energy is released. What isn't in square brackets is a gas.", "series": [{"series": "On fluorides and fluorinated surfaces, a metal atom takes 1 OH in exchange for the surface's halide", "what_changes": "the surface", "here": "α-AlF₃(01-12) at its fivefold site"}, {"series": "On surfaces of AlF₃, a metal atom takes 1 OH in exchange for the surface's halide", "what_changes": "the face or the site", "here": "α-AlF₃(01-12) at its fivefold site"}, {"series": "On α-AlF₃(01-12) at its fivefold site, one Al atom takes 1 of an anionic ligand in exchange for the surface's halide", "what_changes": "the ligand", "here": "OH"}, {"series": "On α-AlF₃(01-12) at its fivefold site, one Al atom takes one OH after another", "what_changes": "their number", "here": 1}], "method": {"slab": "The slab was cut from the crystal, at r²SCAN+rVV10's lattice, as a stoichiometric and nonpolar one whose ending the learned potential PET-MAD chose. Both its sides were relaxed in r²SCAN+rVV10 before its lowest atoms were held. For this record DFT relaxed all but the 56 held atoms of the slab's 192 (Al₄₈F₁₄₄), in a periodic cell of 13.87 by 13.87 Å at 88° (1.92 nm²) that is 30 Å high.", "dft": "Plane-wave PAW DFT in our DFT code, with a cutoff of 570 eV (around which the plane waves fade out), the Γ point alone, Gaussian smearing of 0.02 eV and a dipole correction. Each gas is one molecule in a box, at the same cutoff. Structures were converged on r²SCAN+rVV10's own forces, to 0.03 eV/Å unless a doubt says otherwise, by our optimiser, in which a learned potential only chooses the next point. Each energy is then a single point with a search for lower electronic states, magnetic ones included. The values in HSE06-D3(BJ), rev-vdW-DF2, RPBE and ωB97M-V are such single points on r²SCAN+rVV10's structures, and not those methods' own minima or saddles. RPBE has no dispersion term, so can put a state that dispersion binds, as it does a large adsorbed molecule, far too high.", "search": "Each changed surface was searched with the potential PET-MAD-S 1.6, learned from r²SCAN without spin, with D3(BJ) added, in 144 to 576 relaxations from random starts, short hot dynamics, ligands placed anew and hops of anions. Only forms in which every ligand is whole and bonded to the reacting atom, and no other metal atom has moved by over 1.6 Å, were counted. Those counts include a deeper search, from new starts and with more moves of anions, for the surface without its Al atom and 3 F. The vacancy was also searched without the limit on moves. More starts were then made from these states' forms and their relatives' (with other ligands, or more or fewer, on this slab or a like one), and most were first relaxed and ranked with a second learned potential. Such a start led DFT to the given form of [the surface without its Al atom and 3 F, with its other metal atoms free to change sites]. This record's counts and times leave out that ranking, and the starts that weren't kept. Molecules' shapes and spins were searched with the learned potential OrbMol-v2. DFT relaxed the lowest one or few of each, and its own lowest is given. A lower form may exist.", "crystal": "The bulk crystal is AlF₃ in the space group R-3c, relaxed in r²SCAN+rVV10, with a 5×5×5 mesh of k-points."}, "known_errors": ["This sort missed our check against the temperatures at which chlorosilanes and TiCl₄ begin to etch fluoride powders, which tests only an order. Over 17 cases, the energy of an atom's whole removal from one flat face in r²SCAN+rVV10 put 28 of 38 like pairs (74%) in the measured order, where the mark was 75% and chance gives 50%. Those cases rest on seven slabs, and no other ligand or sort of surface was tested.", "A search with twice the effort and another seed led DFT to a form of one of the changed surfaces over 0.1 eV lower in 11 of 46 repeated cases (by up to 1.33 eV). Those repeats were made without any deeper search. On halides, slabs with 1.5 to 2.1 times the atoms changed 12 cases' energies by 0.076 eV on average (2.1% of their mean size), and by at most 0.22. VASP, on the same structures and where it found the same total moments, changed 26 cases' energies by 0.035 eV on average (1.3% of their mean size), and by at most 0.18. A finer k-mesh changed 24 cases' energies by 0.007 eV on average (0.2% of their mean size), and by at most 0.08.", "With two or more ligands on the atom, one search alone can miss a far lower form. ", "Molecules and crystals passed our check of the changes between like cases, against measured or tabulated enthalpies, which include the vibrations that these energies lack. r²SCAN+rVV10's mean errors, with their shares of the enthalpies' mean size, were 0.17 eV (5%) for 19 sublimations of halides, 0.10 eV (9%) for 13 gaseous dimers and adducts, 0.31 eV (33%) for 9 gas reactions that each exchange two to four F for Cl (half of it from InF₃ alone) and 0.33 eV (35%) for 4 reactions that form gaseous acetylacetonates. In the first two groups its values mostly lie above the enthalpies. On r²SCAN+rVV10's structures the four shares were 4, 8, 50 and 52% in HSE06-D3(BJ); 11, 10, 39 and 46% in rev-vdW-DF2; 43, 42, 41 and 53% in RPBE; 4, 5, 35 and 24% in ωB97M-V.", "Energies are electronic ones, extrapolated to no smearing, with no zero-point, thermal or entropy terms and no spin–orbit coupling. They hold for this slab and coverage, and the slab's size wasn't varied for this case.", "These are differences between minima. No barrier was calculated, nor any decomposition of the ligands, and each gas is the one written molecule, though some would condense or form larger ones."], "values": [{"quantity": "energy to take up the last ligand from its acid", "definition": "[the starting surface] + H₂O → [the surface with 1 OH on its Al atom and 1 F fewer] + HF", "eV": {"r²SCAN+rVV10": 0.09, "HSE06-D3(BJ)": 0.06, "rev-vdW-DF2": 0.04, "RPBE": 0.17, "ωB97M-V": 0.05}, "agreement": "The 4 methods with dispersion agree on the sign, and span 0.05 eV. RPBE, without dispersion, has the same sign as r²SCAN+rVV10."}, {"quantity": "energy for the atom to leave with its ligands", "definition": "[the surface with 1 OH on its Al atom and 1 F fewer] → [the surface without its Al atom and 3 F] + AlF₂(OH)", "eV": {"r²SCAN+rVV10": 6.06, "HSE06-D3(BJ)": 5.6, "rev-vdW-DF2": 5.16, "RPBE": 3.52, "ωB97M-V": 5.85}, "agreement": "The 4 methods with dispersion agree on the sign, and span 0.90 eV, or 15% of r²SCAN+rVV10's value. RPBE, without dispersion, has the same sign as r²SCAN+rVV10."}, {"quantity": "energy for the atom to leave as its plain halide", "definition": "[the starting surface] → [the surface without its Al atom and 3 F] + AlF₃", "eV": {"r²SCAN+rVV10": 5.7, "HSE06-D3(BJ)": 5.23, "rev-vdW-DF2": 4.76, "RPBE": 3.24, "ωB97M-V": 5.46}, "agreement": "The 4 methods with dispersion agree on the sign, and span 0.94 eV, or 16% of r²SCAN+rVV10's value. RPBE, without dispersion, has the same sign as r²SCAN+rVV10."}, {"quantity": "energy of the whole removal from this site", "definition": "[the starting surface] + H₂O → [the surface without its Al atom and 3 F] + AlF₂(OH) + HF", "eV": {"r²SCAN+rVV10": 6.15, "HSE06-D3(BJ)": 5.66, "rev-vdW-DF2": 5.2, "RPBE": 3.69, "ωB97M-V": 5.9}, "agreement": "The 4 methods with dispersion agree on the sign, and span 0.95 eV, or 15% of r²SCAN+rVV10's value. RPBE, without dispersion, has the same sign as r²SCAN+rVV10."}, {"quantity": "energy of the vacancy's healing", "definition": "[the surface without its Al atom and 3 F] → [the surface without its Al atom and 3 F, with its other metal atoms free to change sites]", "eV": {"r²SCAN+rVV10": -0.71, "HSE06-D3(BJ)": -0.54, "rev-vdW-DF2": -0.72, "RPBE": -0.78, "ωB97M-V": -0.74}, "agreement": "The 4 methods with dispersion agree on the sign, and span 0.20 eV, or 28% of r²SCAN+rVV10's value. RPBE, without dispersion, has the same sign as r²SCAN+rVV10."}, {"quantity": "energy of the whole removal from the bulk crystal", "definition": "[one Al atom's share of the bulk crystal] + H₂O → AlF₂(OH) + HF", "eV": {"r²SCAN+rVV10": 3.88, "HSE06-D3(BJ)": 3.56, "rev-vdW-DF2": 3.27, "RPBE": 2.27, "ωB97M-V": 3.69}, "agreement": "The 4 methods with dispersion agree on the sign, and span 0.61 eV, or 16% of r²SCAN+rVV10's value. RPBE, without dispersion, has the same sign as r²SCAN+rVV10."}], "notes": ["The energies of leaving and removal are to the vacancy at the atom's own site. Adding the energy of healing gives them once its neighbours have moved."], "states": {"about": "All of these are r²SCAN+rVV10's, unless a key names another method. An atom's number is its place in the cell, and a bonded neighbour is any atom within about 1.3 times the sum of the covalent radii. A slab's gap and edges are those of the whole thin slab at its k-points, surface states and underside included, so they aren't the material's own. Where a molecule has no bound empty level, its LUMO is a state of its box. The dipole is the whole cell's, and is positive where its positive end is on top. Numbers differ from state to state. Positions are those of the reacting atom, its ligands and their bonded neighbours, or of the atoms around a vacancy, with the vacuum along +z.", "each": [{"state": "the starting surface", "formula": "Al₄₈F₁₄₄", "bonded_neighbours_Å": {"Al16": "F102 1.73, F103 1.75, F101 1.76, F100 1.76, F104 1.76"}, "bonds_that_tie_it_to_the_surface_Å": {"Al16": [1.73, 1.75, 1.76, 1.76, 1.76]}, "bader_charges_e": {"Al16": 2.66}, "gap_eV": {"r²SCAN+rVV10": 6.76, "HSE06-D3(BJ)": 8.2}, "band_edges_from_the_vacuum_eV": {"r²SCAN+rVV10": {"highest_filled": -10.18, "lowest_empty": -3.42}, "HSE06-D3(BJ)": {"highest_filled": -11.37, "lowest_empty": -3.17}}, "dipole_e_Å": 0.0, "positions_Å": "Al16 10.92 3.88 14.53; F100 12.66 4.09 14.42; F101 10.80 5.52 15.13; F102 10.51 4.20 12.88; F103 9.29 3.56 15.10; F104 11.20 2.14 14.41"}, {"state": "the surface with 1 OH on its Al atom and 1 F fewer", "formula": "Al₄₈HOF₁₄₃", "other_starts_relaxed_by_dft_lie_higher_by_eV": [0.06, 0.31], "bonded_neighbours_Å": {"Al16": "F102 1.74, F100 1.76, F101 1.77, F103 1.80, O192 1.79"}, "bonds_that_tie_it_to_the_surface_Å": {"Al16": [1.74, 1.76, 1.77, 1.8]}, "ligands'_bonds_to_metal_atoms_Å": ["OH: O192–Al16 1.79, O192–Al36 1.88"], "rise_from_its_starting_place_Å": 0.0, "bader_charges_e": {"Al16": 2.64, "O192": -1.49, "sum over the ligands": -0.84}, "gap_eV": {"r²SCAN+rVV10": 6.54, "HSE06-D3(BJ)": 7.93}, "band_edges_from_the_vacuum_eV": {"r²SCAN+rVV10": {"highest_filled": -9.84, "lowest_empty": -3.3}, "HSE06-D3(BJ)": {"highest_filled": -10.98, "lowest_empty": -3.05}}, "dipole_e_Å": 0.14, "positions_Å": "Al16 10.92 3.87 14.53; Al36 7.55 3.84 14.98; F100 12.67 4.09 14.50; F101 10.79 5.56 15.06; F102 10.50 4.21 12.88; F103 11.26 2.13 14.25; O192 9.36 3.45 15.30; H193 9.44 2.70 15.91"}, {"state": "H₂O", "formula": "H₂O", "bonded_neighbours_Å": {"H1": "O2 0.96"}, "bader_charges_e": {"H1": 0.57, "O2": -1.14}}, {"state": "HF", "formula": "HF", "bonded_neighbours_Å": {"H1": "F2 0.92"}, "bader_charges_e": {"H1": 0.72, "F2": -0.72}}, {"state": "the surface without its Al atom and 3 F", "formula": "Al₄₇F₁₄₁", "other_starts_relaxed_by_dft_lie_higher_by_eV": [0.11, 0.18, 0.31], "bonded_neighbours_Å": {"F100": "Al14 1.70", "F101": "Al17 1.64", "Al35": "F176 1.64, F146 1.74, F91 1.78, F103 1.85, F141 1.87", "Al15": "F174 1.64, F98 1.77, F97 1.80, F99 1.82, F137 1.84", "Al17": "F101 1.64, F60 1.76, F114 1.81, F64 1.83, F102 1.83", "Al44": "F179 1.64, F171 1.72, F166 1.77, F167 1.85, F172 1.88", "F99": "Al43 1.78, Al15 1.82", "Al43": "F170 1.73, F168 1.75, F172 1.76, F169 1.77, F99 1.78"}, "gap_eV": {"r²SCAN+rVV10": 6.02, "HSE06-D3(BJ)": 7.42}, "dipole_e_Å": 0.46, "positions_Å": "Al15 11.12 7.30 14.75; Al17 10.87 0.34 14.80; Al35 7.53 3.87 14.70; Al43 14.56 7.33 14.50; Al44 14.53 3.80 14.86; F99 12.89 7.02 15.03; F100 10.51 4.28 12.85; F101 11.01 1.89 15.33"}, {"state": "AlF₂(OH)", "formula": "AlHOF₂", "bonded_neighbours_Å": {"Al1": "F3 1.63, F2 1.64, O4 1.67"}, "bader_charges_e": {"Al1": 2.58, "F2": -0.88, "F3": -0.87, "O4": -1.44}, "homo_lumo_gap_eV": {"r²SCAN+rVV10": 7.0, "HSE06-D3(BJ)": 7.87}, "positions_Å": "Al1 8.03 7.74 8.10; F2 8.65 7.95 6.60; F3 7.01 6.49 8.36; O4 8.40 8.75 9.39; H5 8.98 9.51 9.33"}, {"state": "AlF₃", "formula": "AlF₃", "bonded_neighbours_Å": {"Al1": "F4 1.63, F3 1.63, F2 1.63"}, "bader_charges_e": {"Al1": 2.6, "F4": -0.87}}, {"state": "the surface without its Al atom and 3 F, with its other metal atoms free to change sites", "formula": "Al₄₇F₁₄₁", "other_starts_relaxed_by_dft_lie_higher_by_eV": [0.34, 0.46, 0.76, 0.89], "bonded_neighbours_Å": {"Al44": "F101 1.77, F100 1.78, F99 1.81, F91 1.90, F102 1.93, F142 1.97", "F102": "Al17 1.89, Al44 1.93", "F99": "Al44 1.81, Al15 1.90", "F100": "Al44 1.78, Al14 1.80", "F101": "Al44 1.77, Al35 1.84", "Al35": "F177 1.63, F175 1.81, F104 1.82, F178 1.83, F101 1.84", "Al16": "F136 1.76, F149 1.78, F105 1.80, F178 1.82, F104 1.82, F103 1.83", "Al33": "F171 1.63, F148 1.77, F147 1.80, F172 1.81, F166 1.89"}, "gap_eV": {"r²SCAN+rVV10": 6.68, "HSE06-D3(BJ)": 8.1}, "dipole_e_Å": 0.27}]}, "run_times": ["r²SCAN+rVV10 relaxation in our DFT code, with the learned potential PET-MAD choosing the steps, 13 runs (188 to 193 atoms): 57 to 274 s each on 16 vCPUs (AMD EPYC, AMD EPYC 9755, Intel Xeon, Intel Xeon 6975P-C).", "r²SCAN+rVV10 single point in our DFT code, with a search for lower electronic states, 13 runs (188 to 193 atoms): 75 to 234 s each on 16 vCPUs (AMD EPYC, AMD EPYC 9755, Intel Xeon, Intel Xeon 6975P-C).", "search for low forms with the learned potential PET-MAD and D3(BJ), 3 runs (188 to 193 atoms): 2,470 to 7,490 s each on 16 vCPUs (AMD EPYC).", "search for low forms with the learned potential PET-MAD and D3(BJ), 3 runs (188 to 192 atoms): 2,976 to 3,801 s each on 32 vCPUs (AMD EPYC).", "rev-vdW-DF2 single point in our DFT code, with a search for lower electronic states, 4 runs (188 to 193 atoms): 57 to 162 s each on 16 vCPUs (AMD EPYC, AMD EPYC 9755).", "RPBE single point in our DFT code, with a search for lower electronic states, 4 runs (188 to 193 atoms): 40 to 109 s each on 16 vCPUs (AMD EPYC, AMD EPYC 9755).", "HSE06-D3(BJ) single point in our DFT code, with a search for lower electronic states, 2 runs (188 to 192 atoms): 16 to 24 s each on one H200.", "ωB97M-V single point in our DFT code, with a search for lower electronic states, 2 runs (188 to 192 atoms): 45 to 52 s each on one H200.", "HSE06-D3(BJ) single point in our DFT code, with a search for lower electronic states (193 atoms): 572 s on 16 vCPUs (Intel Xeon 6975P-C).", "a run of our DFT code that needed more memory (193 atoms): 1,064 s on 16 vCPUs (AMD EPYC 9755).", "ωB97M-V single point in our DFT code, with a search for lower electronic states, 2 runs (188 to 193 atoms): 46 to 52 s each on one H100.", "search for a molecule's low forms with the learned potential OrbMol-v2, 4 runs (2 to 5 atoms): 8 to 21 s each on 8 vCPUs (AMD EPYC).", "r²SCAN+rVV10 relaxation of a molecule in our DFT code, with the learned potential OrbMol-v2 choosing the steps, 4 runs (2 to 5 atoms): 12 to 25 s each on 16 vCPUs (AMD EPYC).", "r²SCAN+rVV10 single point of a molecule in our DFT code, with a search for lower electronic states, 4 runs (2 to 5 atoms): 29 to 91 s each on 8 vCPUs (AMD EPYC, Intel Xeon).", "rev-vdW-DF2 single point of a molecule in our DFT code, with a search for lower electronic states, 4 runs (2 to 5 atoms): 18 to 52 s each on 8 vCPUs (AMD EPYC, Intel Xeon).", "RPBE single point of a molecule in our DFT code, with a search for lower electronic states, 4 runs (2 to 5 atoms): 9 to 27 s each on 8 vCPUs (AMD EPYC, Intel Xeon).", "HSE06-D3(BJ) single point of a molecule in our DFT code, with a search for lower electronic states, 4 runs (2 to 5 atoms): 19 to 58 s each on 8 vCPUs (AMD EPYC, Intel Xeon).", "ωB97M-V single point of a molecule in our DFT code, with a search for lower electronic states, 4 runs (2 to 5 atoms): 63 to 192 s each on 8 vCPUs (AMD EPYC, Intel Xeon).", "HSE06-D3(BJ) single point in our DFT code, with a search for lower electronic states (188 atoms): 29 s on one H100.", "r²SCAN+rVV10 single point of the bulk crystal in our DFT code, with a search for lower electronic states (8 atoms): 4 s on 16 vCPUs (AMD EPYC).", "rev-vdW-DF2 single point of the bulk crystal in our DFT code, with a search for lower electronic states (8 atoms): 4 s on 16 vCPUs (AMD EPYC).", "RPBE single point of the bulk crystal in our DFT code, with a search for lower electronic states (8 atoms): 3 s on 16 vCPUs (AMD EPYC).", "HSE06-D3(BJ) single point of the bulk crystal in our DFT code, with a search for lower electronic states (8 atoms): 42 s on 16 vCPUs (AMD EPYC).", "ωB97M-V single point of the bulk crystal in our DFT code, with a search for lower electronic states (8 atoms): 23 s on one H200."]}